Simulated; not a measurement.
{"material": "amorphous SiO₂/largely crystalline HfO₂ with an oxide layer of 50% Be and 50% Zr", "family": "dipole layers between amorphous silica and largely crystalline hafnia", "design": {"dopant": "Zr", "codopant": "Be", "share": 50}, "added_cations_1e14_per_cm2": {"Be": 3.63, "Zr": 3.63}, "method": "Learned potentials made this structure. NEP89 quenched the two films, and PET-MAD relaxed them, and then, with every mass set to 25 u, melted the middle of the stack at 5000 K, held it at 3200 K for 4.5 ps, cooled it to 1400 K in 9 ps and then to 100 K, and relaxed it. r²SCAN at 500 eV (PAW, Γ point, dipole correction) then relaxed it for up to 12 steps, towards 0.12 eV/Å. Atoms tagged 0 stayed where the potentials put them, and those tagged 2 moved as one body. The undoped stacks' and crystalline oxides' values were calculated beforehand in the DFT code, with the same PAW files. A threshold shift is the vacuum step of a blank, which is the same stack with a layer of HfO₂, less this stack's.", "check_against_measurements": "This method missed its check: for six elements, differences between mean shifts were 0.32 V off, where 0.25 was allowed and predicting no change gives 0.44. That supports a large change's direction, and not its size. The other quantities are unchecked. No measured shift was compared for Be. No measured shift was compared for Zr.", "limits": "There is no silicon channel, gate metal or fixed charge, and the layer was put at the interface by hand. The potentials have no explicit long-range electrostatics. PET-MAD's energies favour large dipoles more than r²SCAN's do, so it probably exaggerates differences between layers. The slab's free faces can set its gap. The melt's height is fixed by an assumed volume for each oxide, which the added thickness mostly repeats.", "note": "This is one small glass. Its step scatters from glass to glass by 0.6 to 1.2 V, depending on the layer, so only the mean of many is a prediction. A state's shares are as the DFT code divides it among the atoms, and another division would give other shares.", "zero_of_the_shifts": "The blank only adds HfO₂ to HfO₂, which should shift nothing, yet its vacuum step lies 0.26 ± 0.05 V from that of the stack with no layer, for an unknown cause. So the zero of these shifts is unsure by about that much, and those from the blank were mostly more negative than the measured ones.", "threshold_shift_of_all_cells_V": {"mean": 0.034, "standard_error": 0.067, "cells": 128, "mean_from_the_stack_with_no_layer": 0.299}, "r2SCAN": {"vacuum_step_hafnia_less_silica_eV": -1.647, "slab_gap_eV": 4.361, "highest_filled_state_shares": {"Si": 0.0, "O": 0.96, "Hf": 0.04, "Be": 0.0, "Zr": 0.0}, "lowest_empty_state_shares": {"Si": 0.0, "O": 0.41, "Hf": 0.57, "Be": 0.0, "Zr": 0.02}, "threshold_shift_V": 0.042, "largest_force_left_eV_per_angstrom": 0.092, "dopants": {"Be": {"effective_coordination_number": 3.18, "oxygen_bond_angstrom": 1.57, "share_of_its_oxygens_on_Si": 0.45, "share_of_its_oxygens_on_Hf": 0.45}, "Zr": {"effective_coordination_number": 4.24, "oxygen_bond_angstrom": 2.031, "share_of_its_oxygens_on_Si": 0.4, "share_of_its_oxygens_on_Hf": 0.47}}, "Si_O_Si_bridges": 41, "oxygens_on_one_Si": 14, "O_O_bonds": 0}, "structure_from_the_learned_potentials": {"cell_angstrom": [10.5, 10.5, 29.0], "elements": "Si Si O O Si O O Si O Si Si Si O O O O Si Si O O O O Si O O O O O Si O Si O O O O O Si O Si O Si O O O O O O O O O Si O Si Si Si Si O Si O O O O O Si Si O O O O O O Si O Hf O Hf O O O O O O O O O Hf O Hf Hf O O O O O O Hf Hf O Hf Hf O O O O O O Hf Hf O Hf Hf Hf O O Hf O Hf O O Hf O Hf O O Hf Hf O Hf O O O O O O Hf O O O O Hf O Hf O O Be Be O O Be O O Zr O O Zr O O O O Be Zr O O Zr", "tags": "01100001000110100010110101011010010101101011100000010111000111101101010122212111112121121221121211112112222111212221222222221211222111221122111111111111111111111111", "positions_angstrom": [[4.136, 7.156, 6.553], [6.909, 9.657, 11.61], [4.198, 7.122, 16.509], [8.192, 3.64, 8.871], [0.783, 10.255, 6.205], [3.46, 0.611, 9.237], [5.888, 6.121, 8.771], [2.759, 6.42, 10.9], [10.328, 5.417, 8.149], [1.398, 2.364, 6.698], [1.23, 7.497, 6.124], [5.474, 8.061, 16.197], [7.44, 8.246, 10.85], [1.045, 3.868, 6.274], [2.685, 2.659, 10.428], [9.166, 0.664, 9.07], [3.33, 0.616, 7.629], [4.938, 7.411, 9.168], [6.826, 7.281, 15.78], [4.761, 0.127, 7.09], [6.116, 2.139, 13.22], [5.896, 5.391, 17.937], [5.347, 4.935, 7.749], [2.867, 0.275, 11.855], [4.253, 4.158, 8.658], [7.983, 9.875, 12.788], [7.31, 9.97, 7.306], [1.454, 6.403, 9.963], [8.761, 7.264, 10.927], [4.71, 5.647, 6.434], [8.669, 3.962, 10.389], [0.608, 2.029, 8.079], [0.932, 1.259, 5.569], [0.92, 0.779, 10.307], [3.703, 7.352, 8.111], [3.447, 4.963, 11.035], [5.804, 9.42, 7.374], [5.219, 2.899, 10.826], [8.348, 7.105, 15.303], [8.168, 1.87, 6.924], [10.377, 1.685, 9.487], [9.794, 10.191, 6.801], [7.682, 3.228, 11.428], [6.776, 0.695, 10.986], [2.287, 7.029, 12.32], [0.265, 6.257, 5.68], [1.03, 7.616, 7.753], [5.348, 8.243, 6.306], [2.071, 10.156, 7.223], [5.714, 8.797, 8.878], [7.937, 3.423, 7.297], [10.035, 3.028, 10.377], [8.584, 0.428, 7.548], [2.511, 1.033, 10.49], [3.936, 3.656, 10.198], [9.337, 9.108, 13.242], [6.418, 3.913, 7.121], [10.377, 4.962, 6.587], [2.784, 7.264, 5.696], [4.08, 7.386, 10.564], [9.58, 7.82, 12.224], [8.691, 5.582, 10.812], [3.205, 3.731, 14.197], [0.256, 6.779, 8.918], [6.46, 2.184, 11.615], [5.737, 3.47, 15.919], [2.973, 2.084, 7.0], [9.583, 7.625, 9.57], [0.846, 8.879, 5.354], [8.83, 5.755, 14.564], [8.918, 4.305, 6.342], [1.626, 3.326, 14.318], [3.609, 0.281, 23.582], [10.229, 7.278, 22.119], [6.095, 2.029, 21.819], [6.635, 5.553, 19.683], [6.093, 5.528, 21.826], [5.744, 9.006, 17.598], [8.667, 1.643, 18.932], [0.398, 3.92, 20.076], [2.995, 4.561, 18.529], [3.467, 0.644, 14.265], [0.844, 9.027, 21.827], [1.504, 6.301, 15.947], [0.842, 5.529, 21.832], [9.615, 7.589, 18.45], [8.505, 9.3, 18.511], [2.316, 2.03, 23.211], [4.482, 0.495, 17.859], [8.858, 3.778, 23.587], [8.818, 2.034, 21.623], [1.279, 1.948, 13.513], [9.264, 6.855, 16.645], [3.571, 2.036, 21.627], [5.838, 2.09, 18.176], [10.229, 3.779, 22.116], [9.728, 3.422, 18.569], [0.286, 7.301, 20.048], [10.318, 5.12, 15.814], [6.938, 2.177, 19.812], [6.094, 9.028, 21.824], [10.473, 10.228, 13.356], [5.449, 9.296, 12.113], [3.57, 9.027, 21.63], [3.607, 3.778, 23.585], [8.816, 5.528, 21.631], [2.315, 5.527, 23.216], [1.774, 9.146, 19.792], [3.366, 2.178, 17.205], [6.675, 8.829, 19.426], [2.315, 9.027, 23.214], [9.91, 0.288, 18.045], [8.858, 0.281, 23.578], [8.856, 7.278, 23.589], [7.564, 9.027, 23.212], [7.93, 7.062, 19.349], [10.232, 0.279, 22.11], [6.416, 3.777, 23.637], [3.566, 5.528, 21.629], [7.566, 2.03, 23.208], [3.606, 7.278, 23.584], [4.982, 0.279, 22.113], [6.419, 0.28, 23.637], [1.166, 3.777, 23.643], [1.63, 5.52, 19.485], [7.564, 5.527, 23.214], [7.98, 3.985, 19.465], [4.751, 3.808, 17.816], [1.169, 0.28, 23.637], [1.166, 7.281, 23.647], [6.416, 7.279, 23.639], [0.135, 5.353, 18.045], [5.981, 0.21, 19.863], [3.322, 9.849, 16.602], [4.978, 3.778, 22.112], [8.818, 9.025, 21.629], [5.441, 3.768, 20.0], [3.149, 10.375, 19.211], [0.844, 2.03, 21.824], [4.979, 7.276, 22.113], [2.491, 8.152, 14.593], [2.424, 8.04, 16.72], [5.481, 7.308, 20.041], [0.221, 10.458, 19.951], [1.832, 2.458, 17.105], [10.307, 1.229, 13.599], [5.073, 8.98, 14.887], [8.792, 0.745, 16.401], [2.397, 0.804, 13.209], [9.02, 3.678, 16.598], [1.221, 3.301, 15.898], [2.603, 6.118, 14.166], [0.877, 4.725, 13.916], [0.637, 9.021, 17.779], [4.744, 2.319, 14.67], [5.359, 0.815, 15.905], [4.45, 6.625, 13.605], [8.972, 8.447, 14.676], [0.601, 1.961, 17.918], [4.241, 10.286, 15.327], [4.009, 8.45, 13.113], [2.424, 7.421, 18.757], [9.15, 2.13, 14.052], [7.989, 2.231, 15.535]]}, "structure_after_r2SCAN": {"cell_angstrom": [10.5, 10.5, 29.0], "elements": "Si Si O O Si O O Si O Si Si Si O O O O Si Si O O O O Si O O O O O Si O Si O O O O O Si O Si O Si O O O O O O O O O Si O Si Si Si Si O Si O O O O O Si Si O O O O O O Si O Hf O Hf O O O O O O O O O Hf O Hf Hf O O O O O O Hf Hf O Hf Hf O O O O O O Hf Hf O Hf Hf Hf O O Hf O Hf O O Hf O Hf O O Hf Hf O Hf O O O O O O Hf O O O O Hf O Hf O O Be Be O O Be O O Zr O O Zr O O O O Be Zr O O Zr", "tags": "01100001000110100010110101011010010101101011100000010111000111101101010122212111112121121221121211112112222111212221222222221211222111221122111111111111111111111111", "positions_angstrom": [[4.136, 7.156, 6.553], [6.973, 9.516, 11.662], [4.649, 6.618, 16.691], [8.192, 3.64, 8.871], [0.783, 10.255, 6.205], [3.46, 0.611, 9.237], [5.888, 6.121, 8.771], [2.786, 6.365, 10.916], [10.328, 5.417, 8.149], [1.398, 2.364, 6.698], [1.23, 7.497, 6.124], [5.914, 7.54, 16.335], [7.428, 8.096, 10.879], [1.045, 3.868, 6.274], [2.663, 2.669, 10.396], [9.166, 0.664, 9.07], [3.33, 0.616, 7.629], [4.938, 7.411, 9.168], [7.256, 6.716, 16.011], [4.761, 0.127, 7.09], [6.088, 1.894, 13.121], [6.361, 4.791, 18.058], [5.347, 4.935, 7.749], [3.011, 0.351, 11.846], [4.253, 4.158, 8.658], [8.101, 9.682, 12.809], [7.31, 9.97, 7.306], [1.453, 6.442, 10.011], [8.747, 7.121, 10.91], [4.71, 5.647, 6.434], [8.663, 3.858, 10.397], [0.608, 2.029, 8.079], [0.932, 1.259, 5.569], [0.95, 0.736, 10.313], [3.703, 7.352, 8.111], [3.489, 4.91, 11.035], [5.804, 9.42, 7.374], [5.231, 2.769, 10.735], [8.744, 6.677, 15.404], [8.168, 1.87, 6.924], [10.406, 1.643, 9.49], [9.794, 10.191, 6.801], [7.679, 3.062, 11.395], [6.809, 0.514, 10.971], [2.438, 6.847, 12.427], [0.265, 6.257, 5.68], [1.03, 7.616, 7.753], [5.348, 8.243, 6.306], [2.071, 10.156, 7.223], [5.714, 8.797, 8.878], [7.937, 3.423, 7.297], [10.05, 2.977, 10.379], [8.584, 0.428, 7.548], [2.537, 1.043, 10.503], [3.958, 3.605, 10.176], [9.408, 8.824, 13.267], [6.418, 3.913, 7.121], [10.377, 4.962, 6.587], [2.784, 7.264, 5.696], [4.1, 7.344, 10.579], [9.623, 7.601, 12.187], [8.667, 5.462, 10.826], [3.528, 3.229, 14.352], [0.256, 6.779, 8.918], [6.448, 2.019, 11.541], [6.195, 2.873, 16.026], [2.973, 2.084, 7.0], [9.533, 7.554, 9.553], [0.846, 8.879, 5.354], [9.227, 5.302, 14.721], [8.918, 4.305, 6.342], [1.959, 2.858, 14.553], [4.235, -0.293, 23.747], [10.855, 6.704, 22.284], [6.721, 1.455, 21.984], [7.106, 4.982, 19.801], [6.719, 4.954, 21.991], [6.222, 8.512, 17.716], [9.174, 1.094, 19.128], [0.913, 3.378, 20.209], [3.441, 3.976, 18.644], [3.837, 0.017, 14.276], [1.47, 8.453, 21.991], [1.95, 5.773, 16.043], [1.468, 4.955, 21.997], [10.126, 7.007, 18.597], [9.023, 8.744, 18.72], [2.942, 1.456, 23.376], [4.935, -0.076, 17.919], [9.484, 3.204, 23.752], [9.444, 1.46, 21.788], [1.55, 1.454, 13.85], [9.81, 6.56, 16.672], [4.197, 1.462, 21.792], [6.34, 1.5, 18.272], [10.855, 3.205, 22.281], [10.194, 2.885, 18.745], [0.805, 6.749, 20.21], [10.688, 4.674, 15.987], [7.417, 1.588, 19.941], [6.72, 8.454, 21.988], [10.609, 9.85, 13.471], [5.542, 9.144, 12.245], [4.196, 8.453, 21.795], [4.233, 3.204, 23.75], [9.442, 4.954, 21.795], [2.941, 4.953, 23.38], [2.288, 8.578, 19.933], [3.819, 1.643, 17.263], [7.184, 8.273, 19.54], [2.941, 8.453, 23.379], [10.405, -0.256, 18.223], [9.484, -0.293, 23.742], [9.482, 6.704, 23.754], [8.19, 8.453, 23.376], [8.418, 6.458, 19.407], [10.858, -0.295, 22.275], [7.042, 3.203, 23.801], [4.192, 4.954, 21.794], [8.192, 1.456, 23.372], [4.232, 6.704, 23.749], [5.608, -0.295, 22.277], [7.045, -0.294, 23.802], [1.792, 3.203, 23.808], [2.116, 4.979, 19.628], [8.19, 4.953, 23.379], [8.461, 3.416, 19.668], [5.212, 3.228, 17.958], [1.795, -0.294, 23.802], [1.792, 6.707, 23.811], [7.042, 6.705, 23.804], [0.543, 4.904, 18.212], [6.518, -0.363, 20.049], [3.769, 9.305, 16.685], [5.604, 3.204, 22.276], [9.444, 8.451, 21.793], [5.928, 3.18, 20.131], [3.678, 9.782, 19.318], [1.47, 1.456, 21.988], [5.605, 6.702, 22.278], [2.853, 7.66, 14.746], [2.868, 7.48, 16.85], [6.02, 6.745, 20.191], [0.774, 9.913, 20.117], [2.284, 1.989, 17.277], [10.542, 0.818, 13.832], [5.506, 8.415, 14.996], [9.234, 0.25, 16.64], [2.727, 0.466, 13.308], [9.424, 3.224, 16.827], [1.623, 2.892, 16.143], [2.836, 5.677, 14.137], [1.177, 4.213, 14.082], [1.15, 8.477, 17.959], [5.058, 1.816, 14.783], [5.768, 0.275, 15.938], [4.681, 6.139, 13.588], [9.049, 8.052, 14.651], [1.08, 1.426, 18.081], [4.66, 9.745, 15.395], [4.307, 8.031, 13.264], [2.906, 6.84, 18.894], [9.369, 1.707, 14.302], [8.318, 1.751, 15.863]]}, "run_times": ["melt and quench of 2 cells with the learned potential PET-MAD, 64 runs (164 atoms): 2,131 to 5,766 s each on 4 vCPUs (AMD EPYC, Intel Xeon).", "r²SCAN relaxation, 128 runs (164 atoms): 101 to 643 s each on 16 vCPUs (AMD EPYC, Intel Xeon).", "HSE06 single point, 4 runs (164 atoms): 531 to 794 s each on 16 vCPUs (AMD EPYC, Intel Xeon)."]}